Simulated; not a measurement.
{"formula": "K2MgPu2Se6", "space_group": "C2/m", "property": "magnetic ground state among collinear orders", "method": {"name": "r²SCAN+rVV10", "program": "dft", "known_error": "On compounds of Ce, Yb and the actinides in our tests, it told rightly whether a magnet has a net moment or is an antiferromagnet in 29 of 41, and gave moments to 30 of 43 that have no magnetic order."}, "notes": ["The moments are spins alone, and a site's is that within a sphere whose radius is about 0.4 of its atom's shortest bond.", "A label such as Se1 counts that element's sites, in the structure's order.", "The values with spin–orbit coupling rest on a further run, with no atom moved and the spins started along c. All the others leave it out. A small change in an actinide's spin doesn't show that the coupling matters little.", "A partly filled 5f shell has several states in r²SCAN, and a calculation can end in one that is up to 0.1 eV per atom above the lowest, with another gap and another ranking of the magnetic orders.", "The moments on plutonium are the spins alone, without the orbital moment, which opposes the spin and is usually as large or larger. The real moments on plutonium, and their order, may be quite different, or they may vanish. With five 5f electrons plutonium's real moment is about 1 μB at most, and with six it is zero, so a larger spin here doesn't mean a larger real moment.", "r²SCAN puts the filled 5f levels of plutonium too high and the empty ones too low, so the real gap may be much wider than r²SCAN's.", "With spin–orbit coupling a gap in r²SCAN+rVV10 is usually too narrow, so it needn't be nearer the real one than the gap without."], "caution": "Some of these results are doubtful; see the notes after them.", "values": {"magnetic_order": "ferromagnetic", "kind_of_order_is_decided_in_this_method": false, "net_moment_μB_per_formula_unit": 8.0, "magnetisation_T": 0.28, "site_moments_μB": {"Pu": 4.18, "Se1": -0.11, "Se2": -0.11}, "with_spin_orbit": {"sizes_of_spin_moments_μB": {"Pu": 3.97}, "net_spin_moment_μB_per_formula_unit": 7.75}, "without_it_on_the_same_k_points": {"sizes_of_spin_moments_μB": {"Pu": 4.18}, "net_spin_moment_μB_per_formula_unit": 8.0}, "list_of_orders": [{"order": "spins opposed in none of the Pu–Pu pairs at 4.03 Å, none at 4.12 Å and all at 7.99 Å", "energy_meV_per_magnetic_atom": -0.1}, {"order": "parallel spins", "energy_meV_per_magnetic_atom": 0}, {"order": "spins opposed in none of the Pu–Pu pairs at 4.03 Å, half at 4.12 Å and none at 7.99 Å", "energy_meV_per_magnetic_atom": 9.6}, {"order": "spins opposed in none of the Pu–Pu pairs at 4.03 Å, half at 4.12 Å and all at 7.99 Å", "energy_meV_per_magnetic_atom": 10.1}, {"order": "spins opposed in all of the Pu–Pu pairs at 4.03 Å, half at 4.12 Å and half at 7.99 Å", "energy_meV_per_magnetic_atom": 18.9}]}, "structure": {"cell": {"a": 7.158, "b": 12.136, "c": 7.988, "beta": 106.51}, "sites": [["K", "4g", 0, 0.1668, 0], ["Mg", "2c", 0, 0, 0.5], ["Pu", "4h", 0, 0.3339, 0.5], ["Se", "4i", 0.2606, 0, 0.2999], ["Se", "8j", 0.2326, 0.1663, 0.6997]], "relaxed_in": "r²SCAN+rVV10", "starting_structure": "a calculated one from the Alexandria database"}, "ground_state": {"method": "r²SCAN+rVV10", "program": "dft", "energy_above_hull_meV_per_atom": 60}, "notes_on_the_results": {"notes": ["By their coarse meshes of k-points, the list's energies can be several meV off.", "The magnetic order is undecided, since the lowest states are too close to rank with confidence. One of them has opposed spins and no net moment, and the values are for another.", "This is the lowest state found from 13 collinear starts. The list's distances and energies, per Pu, are from rougher runs with fewer k-points, on the structure relaxed from parallel spins. With the full k-points, and relaxed only where that promised a gain, the best other state lies within 0.1 meV per Pu of it. The list leaves out further states, from +19.0 up."]}}